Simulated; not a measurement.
{"guest": "Pt", "face": "Al₃Ta(110)", "about": "Pt in place of Al, from the face inwards. That bears on whether it gathers at the face of a growing film of Al3Ta, or is buried in it. The face was cut from the crystal with a = 3.85, c = 8.55 Å, with Al outermost.", "method": "Plane-wave PAW DFT in VASP 6.6.1, with its usual datasets at 450 eV. rev-vdW-DF2 made the structures, from the proposals of the learned potential PET-MAD. RPBE, BEEF-vdW and r²SCAN+rVV10 are single points on those, with all lengths scaled to each one's own lattice. The face is an ideal one, in a small cell with no other defect, and energies are electronic unless they say otherwise. The slab is Al42Ta12, 10.8 Å thick with its lowest 18 atoms held, in a cell of 0.70 nm² by 24.4 Å. Its k-mesh is 3×3 for structures and 4×4 shifted for energies, which are extrapolated from a Gaussian smearing of 0.2 eV, and have a dipole correction. The slab's runs have no spin, and each state was tested for a magnet from one start in rev-vdW-DF2. Against rev-vdW-DF2's, lengths are +0.9% in RPBE, +0.2% in BEEF-vdW, -0.5% in r²SCAN+rVV10. The guest is counted from solid Pt, and the atom that it replaces from solid Al, which needn't be in equilibrium with this compound.", "search": "One Al atom was replaced in each of 4 of its planes, which belong to 2 unlike sublattices. Energies are compared within each. At each site, PET-MAD relaxed 32 starts up to 1.5 Å off the site, and DFT the lowest one or two that stayed within 2.4 Å of it and left the other atoms on theirs. Any structure in which whole planes of the film had slid was set aside, even if lower, since these values are for the unfaulted film. The guest may be lower between the atoms, on top of the face, or where a neighbour has filled the site, none of which is sought here, and nor is any barrier.", "known_errors": ["Our check against measurements, mostly quoted ones, had only lone atoms in pure metals, with no halogen and only two on a lattice site. It added the interstitials' zero-point energies. For the deepest H's energy against the enthalpy of solution in the bulk, in 14 cases (H), rev-vdW-DF2 was off by a mean 0.11 eV (24% of their mean size), and by 21% in the changes between them, which met our mark. The first figure is 42% in RPBE, 52% in BEEF-vdW and 23% in r²SCAN+rVV10. For the face's state against the deepest, beside the enthalpy of segregation, in 15 cases (C, S, Si and H), rev-vdW-DF2 was off by a mean 0.29 eV (23% of their mean size), and by 56% in the changes between them, which missed our mark. The first figure is 25% in RPBE, 25% in BEEF-vdW and 30% in r²SCAN+rVV10. Those on a lattice site were off by 0.70 eV (50%) and 0.75 eV (79%), against measurements that we had marked beforehand as weak.", "In random samples, the differences between a case's states and tops moved by a mean 0.01 eV (1% of their mean size) and at most 0.10 eV, in 174 cases, with two more k-points each way in rev-vdW-DF2. Lone atoms' formation energies then moved by a mean 0.01 eV (1% of their mean size) and at most 0.14 eV, in 171 cases. The Bader charges' grid wasn't tested.", "Our DFT code, a second code with its own datasets, differed on the energies between states and tops by a mean 0.02 eV (1% of their mean size) and at most 0.14 eV, in 122 cases, and in r²SCAN+rVV10 by a mean 0.02 eV (1% of their mean size) and at most 0.15 eV, in 122 cases. It didn't repeat the formation energies.", "On lattice sites, a larger slab moved those differences in rev-vdW-DF2 by a mean 0.11 eV (13% of their mean size) and at most 0.53 eV, in 18 cases, and the formation energies by a mean 0.09 eV (5% of their mean size) and at most 0.59 eV, in 20 cases.", "Between the atoms, a larger slab moved those differences in rev-vdW-DF2 by a mean 0.08 eV (4% of their mean size) and at most 0.37 eV, in 9 cases, and the formation energies by a mean 0.05 eV (4% of their mean size) and at most 0.20 eV, in 9 cases.", "With three times the starts, on the same potential, 1 of 119 states and 1 of 15 tops were new or over 0.05 eV lower."], "sites": [{"site_under_the_outermost_atoms_Å": 0.0, "sublattice": "A", "the_guest_lies": "in the site", "formation_energy_eV": {"rev-vdW-DF2": -0.66, "RPBE": -0.84, "BEEF-vdW": -0.72, "r²SCAN+rVV10": -0.61, "range": "0.23 eV, 33% of their mean size", "signs": "agree"}, "energy_over_that_at_5.3_Å_eV": {"rev-vdW-DF2": 0.11, "RPBE": -0.05, "BEEF-vdW": -0.06, "r²SCAN+rVV10": 0.08, "range": "0.17 eV, of values near zero", "signs": "differ"}, "in_rev-vdW-DF2": {"move_off_the_site_Å": 0.12, "height_over_the_clean_face's_outermost_atoms_Å": -0.12, "nearest_neighbours_Å": {"Al": [2.5, 2.61, 2.61, 2.62, 2.62], "Ta": [2.84, 2.84]}, "bader_charge_e": -2.29, "largest_move_of_a_film_atom_Å": 0.14, "it_and_its_neighbours_Å": "Pt 0.00 0.00 -0.12; Al 0.00 0.00 -2.62; Al 0.05 -2.60 0.04; Al -0.05 2.60 0.05; Al 2.07 1.33 -1.02; Al -2.07 -1.33 -1.02; Ta -2.19 1.40 -1.28; Ta 2.19 -1.40 -1.28"}}, {"site_under_the_outermost_atoms_Å": 1.1, "sublattice": "B", "the_guest_lies": "in the site", "formation_energy_eV": {"rev-vdW-DF2": -0.64, "RPBE": -0.71, "BEEF-vdW": -0.59, "r²SCAN+rVV10": -0.6, "range": "0.12 eV, 19% of their mean size", "signs": "agree"}, "energy_over_that_at_4.0_Å_eV": {"rev-vdW-DF2": -0.65, "RPBE": -0.65, "BEEF-vdW": -0.68, "r²SCAN+rVV10": -0.71, "range": "0.06 eV, 9% of their mean size", "signs": "agree"}, "in_rev-vdW-DF2": {"move_off_the_site_Å": 0.07, "height_over_the_clean_face's_outermost_atoms_Å": -0.98, "nearest_neighbours_Å": {"Al": [2.61, 2.61, 2.61, 2.61, 3.0, 3.0, 3.0, 3.0], "Ta": [2.84, 2.84, 3.02]}, "bader_charge_e": -2.31, "largest_move_of_a_film_atom_Å": 0.11, "it_and_its_neighbours_Å": "Pt 0.00 0.00 -0.98; Al -2.03 1.33 -0.01; Al -2.03 -1.33 -0.01; Al 2.03 -1.33 -0.01; Al 2.03 1.33 -0.01; Ta 0.00 2.82 -1.27; Ta 0.00 -2.83 -1.27; Al -2.10 1.36 -2.63; Al -2.10 -1.36 -2.63; Al 2.10 1.36 -2.63; Al 2.10 -1.36 -2.63; Ta 0.00 0.00 -4.00"}}, {"site_under_the_outermost_atoms_Å": 4.0, "sublattice": "B", "the_guest_lies": "in the site", "formation_energy_eV": {"rev-vdW-DF2": 0.0, "RPBE": -0.06, "BEEF-vdW": 0.08, "r²SCAN+rVV10": 0.11, "range": "0.17 eV, of values near zero", "signs": "differ"}, "in_rev-vdW-DF2": {"move_off_the_site_Å": 0.13, "height_over_the_clean_face's_outermost_atoms_Å": -3.83, "nearest_neighbours_Å": {"Ta": [2.72, 2.79, 2.8, 2.89], "Al": [2.75, 2.75, 2.76, 2.76, 2.89, 2.89, 2.91, 2.91]}, "bader_charge_e": -2.13, "largest_move_of_a_film_atom_Å": 0.15, "it_and_its_neighbours_Å": "Pt 0.00 0.00 -3.83; Ta 0.01 0.00 -1.11; Al -2.08 1.35 -2.65; Al -2.08 -1.35 -2.65; Al 2.09 1.35 -2.65; Al 2.09 -1.35 -2.65; Ta 0.01 2.79 -3.99; Ta 0.01 -2.79 -3.99; Al -2.08 1.34 -5.33; Al -2.08 -1.34 -5.33; Ta 0.01 0.00 -6.73; Al 2.10 1.34 -5.33; Al 2.10 -1.34 -5.33"}}, {"site_under_the_outermost_atoms_Å": 5.3, "sublattice": "A", "the_guest_lies": "in the site", "formation_energy_eV": {"rev-vdW-DF2": -0.77, "RPBE": -0.79, "BEEF-vdW": -0.66, "r²SCAN+rVV10": -0.69, "range": "0.13 eV, 18% of their mean size", "signs": "agree"}, "in_rev-vdW-DF2": {"move_off_the_site_Å": 0.03, "height_over_the_clean_face's_outermost_atoms_Å": -5.37, "nearest_neighbours_Å": {"Al": [2.64, 2.66, 2.66, 2.7, 2.75, 2.75, 2.78, 2.78], "Ta": [2.92, 2.92, 2.95, 2.95]}, "bader_charge_e": -2.69, "largest_move_of_a_film_atom_Å": 0.12, "it_and_its_neighbours_Å": "Pt 0.00 0.00 -5.37; Al 0.00 0.00 -2.72; Al 0.00 -2.66 -5.34; Al 0.00 2.66 -5.34; Al 0.00 0.00 -8.07; Al 2.03 -1.32 -6.67; Al -2.03 1.32 -6.67; Al 2.04 1.32 -4.01; Al -2.04 -1.32 -4.01; Ta -2.18 -1.40 -6.72; Ta 2.18 1.40 -6.72; Ta -2.18 1.40 -3.95; Ta 2.18 -1.40 -3.95"}}], "run_times": ["rev-vdW-DF2 single points on a crystal at several volumes in VASP, 3 runs (1 to 4 atoms): 353 to 444 s each on 16 vCPUs (AMD EPYC, Intel Xeon).", "RPBE single points on a crystal at several volumes in VASP, 3 runs (1 to 4 atoms): 19 to 73 s each on 16 vCPUs (AMD EPYC).", "BEEF-vdW single points on a crystal at several volumes in VASP, 3 runs (1 to 4 atoms): 347 to 571 s each on 16 vCPUs (AMD EPYC).", "r²SCAN+rVV10 single points on a crystal at several volumes in VASP, 3 runs (1 to 4 atoms): 100 to 232 s each on 16 vCPUs (AMD EPYC).", "a search with the learned potential PET-MAD, 5 runs (54 atoms): 34 to 70 s each on 16 vCPUs (AMD EPYC).", "rev-vdW-DF2 relaxation of a slab in VASP, with the learned potential PET-MAD choosing the steps, 6 runs (54 atoms): 358 to 546 s each on 16 vCPUs (AMD EPYC).", "rev-vdW-DF2 single point on a slab in VASP, with Bader's charges by critic2, 5 runs (54 atoms): 294 to 430 s each on 16 vCPUs (AMD EPYC, Intel Xeon).", "RPBE, BEEF-vdW and r²SCAN+rVV10 single points on a slab in VASP, 5 runs (54 atoms): 1,159 to 1,732 s each on 16 vCPUs (AMD EPYC).", "rev-vdW-DF2 test for spin in VASP, 5 runs (54 atoms): 850 to 1,185 s each on 16 vCPUs (AMD EPYC, Intel Xeon)."]}